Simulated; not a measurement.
{"step": "Al(CH3)2* + CuCl* → Al(CH3)2Cl* + Cu*", "face": "θ-CuAl₂(001)", "about": "Part of a network of reactions for the thermal atomic layer deposition of CuAl2 on itself. The slab was cut from the crystal at rev-vdW-DF2's lattice (a = 6.044, c = 4.870 Å), and is 7.1 Å thick, with its lowest 55% of atoms held and Al outermost. In rev-vdW-DF2 it had the lowest surface energy of 29 endings of 9 low-index faces that aren't polar, each in its smallest cell, at chemical potentials midway between those of the film's equilibria with its two neighbouring solids. In rev-vdW-DF2's tests of this slab with Cl, CO and an adatom, a finer k-mesh than the energies' moved an energy of adsorption by up to 0.07 eV (5.8%), a wider cell (where the site was the same) by 0.02 eV (1.8%), and more held layers by 0.10 eV (8.0%), where the percentages are of those energies' mean size. The film is taken to be this form of the crystal, though it may grow in another, or be amorphous.", "method": "Plane-wave PAW DFT in our DFT code. rev-vdW-DF2 made the structures and vibrations, from starts that learned potentials proposed, and r²SCAN+rVV10, optB88-vdW and RPBE are single points on those structures. optB88-vdW is close kin to rev-vdW-DF2, so their agreement shows little, and RPBE has no dispersion, so it binds large fragments too weakly. A star marks what is adsorbed. Each fragment is alone in its cell on a clean face, where a film that grows is crowded and rough. Energies are electronic, with no zero-point energy unless they say so. The slab is Al64Cu24, with its lowest 48 atoms held, in a cell of 1.46 nm² by 25 Å, with a dipole correction. Its k-mesh is 3×3 for structures and 3×3 for energies, which are extrapolated from a Gaussian smearing of 0.2 eV. Each energy had a search for lower electronic states. rev-vdW-DF2's also tested for a magnet, and the other methods have spin only where it found one. Wavenumbers are with the slab held still, so by the reduced mass the stretch of a bond to one of its atoms is too low, by up to about half where that atom is much the lighter. Reactants and products are each at their lowest found, and apart, from runs that aren't among those timed here. For a metal complex that any cycle doses, a whole silane, H2, O2, O3 and N2O, that is only among the forms in which it lands from the gas. Atoms count as bonded within 1.22 times the sum of their covalent radii plus 0.1 Å, and hollows of different stacking aren't told apart.", "search": "The learned potential PET-MAD began 18 scans and 40 guesses with the bonds half made, and refined the lowest, which it also tried at 24 other places. Another learned potential climbed from 32 copies of the lowest tops. DFT tried 3 of the lowest paths, and a lower one may exist. Moves between sites and conformers are taken to be faster than the step. One calculator jumped between all these structures, which is the likely cause of any warning on its trajectory's energy.", "known_errors": ["Against 15 barriers of small molecules on Ru, Rh, Ir and NiAl, derived from measurements (three are those of functionals that match molecular beams, one of them RPBE), the mean absolute error was 0.41 eV (46% of the mean size) in rev-vdW-DF2, 0.50 (55%) in r²SCAN+rVV10, 0.35 (39%) in optB88-vdW and 0.16 (18%) in RPBE. On average rev-vdW-DF2 put the 7 from the gas 0.56 eV (77%) too low, the 5 splittings on the surface 0.29 eV (31%) too low and the 3 recombinations 0.28 eV (22%) too high. In rev-vdW-DF2, 29 differences between them of over 0.2 eV (0.87 on average) were 58% off, and 86% had the right sign. So rev-vdW-DF2 missed our pass mark (0.2 eV and 25%, with differences under 50% off and 85% right in sign). RPBE met it. Trends between faces are barely tested. No measured case had a halogen, a precursor or a large ligand, or was on Mo or a silicide.", "In all 26 whole reactions that were checked against tabulated enthalpies (of metal halides, carbonyls and RuO₄), all four methods put the way from the gaseous precursor to the film too far uphill, by a mean 1.6 to 1.9 eV a molecule (47% to 57% of the mean size). Their spread doesn't show this error, and how it's shared among the steps is unknown.", "A random 162 steps were searched again on PET-MAD alone, about three times as hard and from another seed. In rev-vdW-DF2 its top was over 0.1 eV lower (about 14% of a typical barrier) in 24, and that much higher in 11. Only 10 of the lower ones were converged saddles that lead to the products, and those were at most 0.5 eV lower.", "As a test of the program alone, VASP made r²SCAN+rVV10 single points on the same structures for 1099 steps of smaller fragments without spin. Its barriers differed from our DFT code's by a mean 0.004 eV (0.6% of their mean size), and by at most 0.03."], "outcome": "The top is a saddle that was converged on DFT's forces, with a negative curvature along its mode. DFT relaxations from its two sides gave the structures before and after it. Those could stop at 0.05 eV/Å, so either may be a shelf and no true minimum. It's the highest point of a path of several stages, not all of which DFT followed.", "top_above_the_reactants_eV": {"rev-vdW-DF2": 0.04, "r²SCAN+rVV10": 0.16, "optB88-vdW": -0.05, "RPBE": -0.05, "range": "0.21 eV, of values near zero (0.21 eV without RPBE)"}, "reaction_energy_eV": {"rev-vdW-DF2": -0.32, "r²SCAN+rVV10": -0.39, "optB88-vdW": -0.44, "RPBE": -0.28, "range": "0.16 eV, 45% of their mean size (0.12 eV without RPBE)", "signs": "agree"}, "rates": {"about": "By transition-state theory, at kT/h over the highest in free energy of the top and the two sides, with no tunnelling, diffusion or count of equivalent paths. Where two fragments meet, a constant is per site, and is to be multiplied by both coverages. The adsorbate's atoms vibrate harmonically on a rigid slab, with imaginary modes and those under 50 cm⁻¹ raised to that, which understates the entropy of what is loosely bound.", "°C": [200, 300, 400], "forward": {"rev-vdW-DF2_zero_point_change_to_the_top_eV": -0.02, "rev-vdW-DF2_prefactor_over_the_top_at_300_°C_per_s": "6.0e+13", "log10_rate_constant_per_s": {"rev-vdW-DF2": [13.0, 13.1, 13.1], "r²SCAN+rVV10": [12.2, 12.5, 12.7], "optB88-vdW": [13.0, 13.1, 13.1], "RPBE": [13.0, 13.1, 13.1], "range": [0.8, 0.6, 0.4], "range_without_RPBE": [0.8, 0.6, 0.4]}}, "backward": {"rev-vdW-DF2_zero_point_change_to_the_top_eV": -0.03, "rev-vdW-DF2_prefactor_over_the_top_at_300_°C_per_s": "2.0e+13", "log10_rate_constant_per_s": {"rev-vdW-DF2": [9.2, 9.8, 10.3], "r²SCAN+rVV10": [7.6, 8.6, 9.4], "optB88-vdW": [8.0, 8.8, 9.5], "RPBE": [9.6, 10.2, 10.6], "range": [2.0, 1.6, 1.2], "range_without_RPBE": [1.6, 1.2, 0.9]}}}, "in_rev-vdW-DF2": {"apart": {"Al(CH3)2*": "Al to 4 Al and 1 Cu; C to 1 Al", "CuCl*": "Cu to 4 Al and 1 Cu; Cl to 1 Al", "Al(CH3)2Cl*": "Al to 2 Al; Cl to 1 Al", "Cu*": "Cu to 4 Al and 2 Cu"}, "along_the_path": {"before": {"eV_against_the_top_on_the_structures_mesh": -0.39, "parting_Cu10–Cl11_Å": 2.36, "forming_Al1–Cl11_Å": 4.07, "bonded": "Al to 3 Al; Cu to 4 Al and 1 Cu; Cl to 1 Al"}, "top": {"eV_against_the_top_on_the_structures_mesh": 0.0, "parting_Cu10–Cl11_Å": 2.39, "forming_Al1–Cl11_Å": 2.99, "bonded": "Al to 1 Al; Cu to 4 Al and 1 Cu; Cl to 1 Al"}, "after": {"eV_against_the_top_on_the_structures_mesh": -0.41, "parting_Cu10–Cl11_Å": 2.24, "forming_Al1–Cl11_Å": 2.32, "bonded": "Al to 1 Al; Cu to 4 Al and 1 Cu"}}, "at_the_top": {"bonds_to_the_slab_Å": {"Al1–Al(s)": [2.79], "Cu10–Cu(s)": [2.41], "Cu10–Al(s)": [2.46, 2.49, 2.59, 2.62], "Cl11–Al(s)": [2.41]}, "own_bonds_Å": {"Al1–C2": 1.97, "Al1–C6": 1.98, "Al1–Cu10": 2.51, "Cu10–Cl11": 2.39}, "bader_charge_e": -1.3, "bader_charges_e": {"Al1": 1.84, "C2": -0.71, "C6": -0.71, "Cu10": -0.95, "Cl11": -0.74}, "work_function_eV": {"clean": 4.06, "with_it": 4.31}, "d_band_centre_of_the_bonded_atoms_when_clean_eV": -3.8, "largest_move_of_a_slab_atom_Å": 0.33, "wavenumbers_cm-1": "59i 33 52 58 64 84 87 95 113 122 136 148 171 231 242 544 573 588 631 660 703 1158 1166 1386 1388 1392 1399 2912 2922 2985 2997 2997 3011", "structure_Å": "Al1 0.00 0.00 2.97; C2 1.45 0.25 4.28; H3 1.67 -0.71 4.79; H4 1.16 0.98 5.05; H5 2.39 0.58 3.81; C6 -1.84 0.53 3.46; H7 -2.61 0.05 2.84; H8 -1.96 1.62 3.35; H9 -2.03 0.28 4.51; Cu10 0.92 -1.66 1.33; Cl11 -0.65 -2.90 2.64; Al(s) -0.15 0.27 0.19; Cu(s) 0.80 -1.76 -1.07; Al(s) -1.21 -2.78 0.30; Al(s) 1.93 -3.73 0.15; Al(s) 2.91 -0.77 0.19"}}, "notes": ["In optB88-vdW, RPBE the top lies below the reactants or the products, so the barrier is only the rise to the higher of those."], "doubts": ["Some of these results are doubtful; see the notes after them."], "notes_on_the_results": {"doubts": ["Cu* moves distant atoms of the slab by up to 0.63 Å, so its energy may include a change of the face itself.", "The minimum just before the top, with the reactants side by side, lies 0.35 eV below them apart, so the barrier from there is that much higher."]}, "run_times": ["a search for a fragment's poses with the learned potential PET-MAD (97 atoms): 646 s on 16 vCPUs (AMD EPYC).", "a search for a step's saddles with the learned potential PET-MAD (99 atoms): 1,989 s on 16 vCPUs (AMD EPYC).", "rev-vdW-DF2 search for a saddle and its ends in our DFT code, with the learned potential PET-MAD choosing the steps, 2 runs (99 atoms): 1,246 to 2,472 s each on 16 vCPUs (AMD EPYC).", "rev-vdW-DF2 relaxation of a slab in our DFT code (88 atoms): 45 s on 16 vCPUs (AMD EPYC).", "rev-vdW-DF2 single point on a slab in our DFT code, with a search for lower electronic states, 3 runs (88 to 99 atoms): 29 to 373 s each on 16 vCPUs (AMD EPYC).", "r²SCAN+rVV10 single point on a slab in our DFT code, with a search for lower electronic states, 2 runs (88 to 99 atoms): 112 to 192 s each on 16 vCPUs (AMD EPYC).", "optB88-vdW single point on a slab in our DFT code, with a search for lower electronic states, 2 runs (88 to 99 atoms): 32 to 78 s each on 16 vCPUs (AMD EPYC).", "RPBE single point on a slab in our DFT code, with a search for lower electronic states, 2 runs (88 to 99 atoms): 34 to 63 s each on 16 vCPUs (AMD EPYC).", "searches for saddles and their ends with a learned potential, and not DFT (99 atoms): 25 s on one shared H100.", "rev-vdW-DF2 force constants of an adsorbate by finite differences in our DFT code, 2 runs (99 atoms): 1,092 to 1,396 s each on 16 vCPUs (AMD EPYC)."]}